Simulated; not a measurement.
{"material": "Ag(001) on Si-ended La₂SiO₅(010) (X1 oxyorthosilicate structure)", "family": "metal films on oxides and halides", "design": {"metal": "Ag(001)", "substrate": "La2SiO5(010):Si"}, "interface": "Ag(001) on Si-ended La₂SiO₅(010) (X1 oxyorthosilicate structure)", "metal_structure": "fcc", "model": "A clean film on a clean face, at 0 K. It is strained to a common cell with at least six of its atoms to a layer, and never to a smaller one or a multiple of that, even where the two lattices match, so it usually meets the face at many different sites. The work of adhesion is the work to part them, or twice the metal's surface energy if that is less. The contact angle follows from it by the Young–Dupré equation.", "method": "r²SCAN+rVV10 with PAW at 450 eV, in the DFT code. The learned potential PET-MAD searched for the face's reconstruction and the film's placing, and DFT relaxed the lowest that it found, with the ceramic's lower half held and the film's outer layers rigid. There is no dipole correction. Each material's crystal and surface energy, and an insulator's band edges, were calculated once beforehand, and aren't among this design's timed runs.", "check_against_measurements": {"summary": "The work of adhesion was compared with published wetting, mostly read at second hand (Harding 1970, Ogino 1973, Li 1992, Gladkikh 2015, and others). Nearly all is of liquid drops, whose works were divided by 0.78, the median ratio of the liquids' measured tensions to the calculated surface energies. On 46 pairs, changes were 0.73 J/m² off, against 0.84 for predicting none, but changes of substrate alone were no better than predicting none, and Fe, Co and Ni on silica came out about 1 J/m² too low. So the least change is supported only for a change of metal. A single contact angle, fitted to all pairs, does better, at 0.60. Pairs that reacted in the laboratory were left out, though some are allowed here, such as Ti on MgO. The angle was not scored, and the height and the barrier are unchecked. Three pairs that were found later, on Y₂O₃ and BaTiO₃, were missed by 0.4 to 0.6 J/m², and leave those figures nearly as they are. Only 16 of the listed crystals were compared, so the rest are unchecked, as are films of Sb, Bi and compounds.", "properties": {"work of adhesion": {"bar": "missed, with an error in a change of 0.73 J/m² where at most 0.45 was allowed, and 73% of signs right where 80% were needed", "least_change_taken_as_resolved": "0.8 J/m²"}}, "failed": {"a work of adhesion's change between two substrates": "an error in a change of 0.68 J/m², against a bar of 0.45 and 0.60 for predicting no change"}}, "warnings": ["This face's ending names its highest atoms, or an ionic crystal's highest cation, which needn't make up its whole outer plane."], "work_of_adhesion_J_per_m2": 0.69, "work_to_part_J_per_m2": 0.69, "work_to_part_before_sides_relax_J_per_m2": 0.78, "work_to_part_by_PET_MAD_J_per_m2": 0.39, "given_back_as_sides_relax_J_per_m2": {"film": 0.02, "ceramic": 0.08}, "contact_angle_degrees": 118, "metal_surface_energy_J_per_m2": 1.29, "ceramic_surface_energy_mean_of_both_faces_J_per_m2": 1.41, "first_layer_above_highest_ceramic_atom_angstrom": 2.12, "first_layer_to_nearest_ceramic_atom": {"Ag–La": {"least_angstrom": 3.3, "mean_angstrom": 3.96, "film_atoms": 15, "film_atoms_near_the_least": 4, "near_means_within_angstrom": 0.35}, "Ag–O": {"least_angstrom": 2.28, "mean_angstrom": 3.01, "film_atoms": 15, "film_atoms_near_the_least": 6, "near_means_within_angstrom": 0.35}, "Ag–Si": {"least_angstrom": 3.17, "mean_angstrom": 3.94, "film_atoms": 15, "film_atoms_near_the_least": 4, "near_means_within_angstrom": 0.35}}, "in_the_top_angstrom_of_a_cell_of_the_bare_face": "4 O and 1 Si", "area_angstrom2": 123.8, "film_principal_strains": [0.0201, -0.0255], "angle_as_laid_between_film_shortest_in_plane_bond_and_face_shortest_repeat_degrees": 38.4, "k_mesh": [3, 2, 1], "electron_barrier_with_HSE06_edges_eV": 2.16, "ceramic_HSE06_gap_on_its_mesh_eV": 6.28, "barrier_range_over_the_middle_atoms_eV": 0.63, "barrier_definition": "The bulk's HSE06 conduction edge, lined up on the electrostatic potential at the slab's middle atoms, less the slab's r²SCAN+rVV10 Fermi level. The range is the span of those atoms' line-ups. That span is between single sites of a thin, relaxed slab, and isn't the mean's error. In 173 test designs the innermost atoms alone moved the mean by at most about 0.25 eV.", "bulk_HSE06_and_r2SCAN_edges_seconds_on_16_CPUs": 377, "crystals": ["La₂SiO₅ is indexed in P21/c, with a = 9.288 Å, b = 7.463 Å, c = 7.031 Å, β = 108.5°, as DFT relaxed it. It started from the Materials Project's entry mp-5152, which PET-MAD relaxed first."], "structure_relaxed_by_PET_MAD": {"cell_angstrom": [[-2.953, 8.806, 0.0], [-14.063, 0.0, 0.0], [0.0, 0.0, 33.564]], "elements": ["La", "La", "O", "O", "O", "O", "La", "La", "O", "O", "O", "O", "La", "La", "O", "O", "O", "O", "La", "La", "Si", "Si", "O", "O", "O", "O", "O", "O", "O", "O", "Si", "Si", "La", "La", "O", "O", "O", "O", "La", "La", "O", "O", "O", "O", "La", "La", "O", "O", "O", "O", "La", "La", "Si", "Si", "O", "O", "O", "O", "O", "O", "O", "O", "Si", "Si", "La", "La", "O", "O", "O", "O", "La", "La", "O", "O", "O", "O", "La", "La", "O", "O", "O", "O", "La", "La", "Si", "Si", "O", "O", "O", "O", "O", "O", "O", "O", "Si", "Si", "La", "La", "O", "O", "O", "O", "La", "La", "O", "O", "O", "O", "La", "La", "O", "O", "O", "O", "La", "La", "Si", "Si", "O", "O", "O", "O", "O", "O", "O", "O", "Si", "Si", "Ag", "Ag", "Ag", "Ag", "Ag", "Ag", "Ag", "Ag", "Ag", "Ag", "Ag", "Ag", "Ag", "Ag", "Ag", "Ag", "Ag", "Ag", "Ag", "Ag", "Ag", "Ag", "Ag", "Ag", "Ag", "Ag", "Ag", "Ag", "Ag", "Ag", "Ag", "Ag", "Ag", "Ag", "Ag", "Ag", "Ag", "Ag", "Ag", "Ag", "Ag", "Ag", "Ag", "Ag", "Ag", "Ag", "Ag", "Ag", "Ag", "Ag", "Ag", "Ag", "Ag", "Ag", "Ag", "Ag", "Ag", "Ag", "Ag", "Ag"], "positions_angstrom": [[-6.801, 4.058, 5.5], [-13.832, 4.058, 5.5], [-4.48, 3.244, 5.532], [-11.511, 3.244, 5.532], [-15.733, 5.214, 5.526], [-8.702, 5.214, 5.526], [-4.678, 1.111, 5.811], [-11.709, 1.111, 5.811], [-5.837, 8.275, 6.487], [-12.868, 8.275, 6.487], [-6.888, 1.628, 5.527], [-13.919, 1.628, 5.527], [-1.074, 1.136, 7.429], [-8.105, 1.136, 7.429], [-5.528, 5.578, 7.096], [-12.559, 5.578, 7.096], [-7.852, 3.433, 7.473], [-14.883, 3.433, 7.473], [-3.097, 4.529, 7.015], [-10.128, 4.529, 7.015], [-5.576, 7.134, 7.601], [-12.607, 7.134, 7.601], [-3.28, 1.999, 7.805], [-10.312, 1.999, 7.805], [-5.646, 1.006, 8.055], [-12.678, 1.006, 8.055], [-4.171, 7.541, 8.376], [-11.202, 7.541, 8.376], [-6.714, 7.122, 8.813], [-13.745, 7.122, 8.813], [-4.465, 1.809, 8.922], [-11.496, 1.809, 8.922], [-6.926, 4.657, 9.191], [-13.957, 4.657, 9.191], [-2.157, 5.478, 9.228], [-9.189, 5.478, 9.228], [-4.848, 3.332, 9.354], [-11.879, 3.332, 9.354], [-8.979, 7.829, 9.542], [-16.01, 7.829, 9.542], [-0.716, 0.836, 10.131], [-7.747, 0.836, 10.131], [-4.158, 0.88, 10.206], [-11.19, 0.88, 10.206], [-5.475, 7.848, 10.911], [-12.507, 7.848, 10.911], [-8.116, 3.371, 11.02], [-15.148, 3.371, 11.02], [-5.642, 5.478, 11.103], [-12.673, 5.478, 11.103], [-3.41, 4.504, 10.999], [-10.441, 4.504, 10.999], [-0.902, 1.794, 11.424], [-7.934, 1.794, 11.424], [-3.276, 7.014, 11.508], [-10.307, 7.014, 11.508], [-7.834, 7.628, 11.762], [-14.865, 7.628, 11.762], [-2.159, 1.211, 12.289], [-9.19, 1.211, 12.289], [-6.705, 1.808, 12.521], [-13.736, 1.808, 12.521], [-9.089, 7.032, 12.609], [-16.12, 7.032, 12.609], [-6.554, 4.354, 12.983], [-13.587, 4.356, 12.985], [-4.297, 3.406, 12.99], [-11.33, 3.41, 12.988], [-1.865, 5.481, 13.059], [-8.894, 5.481, 13.058], [-4.476, 1.02, 13.057], [-11.509, 1.021, 13.051], [-5.97, 7.901, 13.932], [-13.011, 7.911, 13.952], [-9.394, 7.973, 13.873], [-16.423, 7.977, 13.87], [-0.948, 1.163, 14.71], [-7.976, 1.163, 14.71], [-5.193, 5.482, 14.84], [-12.221, 5.494, 14.842], [-7.785, 3.528, 14.805], [-14.816, 3.536, 14.809], [-3.052, 4.205, 14.861], [-10.082, 4.209, 14.852], [-5.545, 7.035, 15.213], [-12.576, 7.042, 15.228], [-3.165, 1.748, 15.382], [-10.191, 1.758, 15.375], [-5.616, 1.234, 15.281], [-12.647, 1.246, 15.266], [-4.347, 7.807, 16.036], [-11.382, 7.819, 16.052], [-6.714, 6.876, 16.37], [-13.741, 6.875, 16.391], [-4.492, 1.718, 16.332], [-11.523, 1.729, 16.314], [-6.76, 4.412, 16.95], [-13.798, 4.42, 16.947], [-2.164, 5.257, 16.853], [-9.18, 5.234, 16.859], [-4.548, 3.209, 16.956], [-11.59, 3.219, 16.936], [-8.968, 7.501, 16.235], [-15.994, 7.514, 16.232], [-14.576, 1.903, 17.143], [-7.506, 1.929, 17.166], [-4.556, 0.575, 17.524], [-11.587, 0.59, 17.507], [-5.236, 7.89, 18.444], [-12.268, 7.888, 18.471], [-7.823, 3.692, 19.029], [-14.923, 3.692, 18.968], [-5.052, 5.606, 18.424], [-12.056, 5.605, 18.426], [-3.26, 4.392, 18.769], [-10.281, 4.354, 18.753], [-14.71, 2.086, 18.75], [-7.654, 2.086, 18.775], [-2.595, 8.046, 18.422], [-9.634, 8.017, 18.424], [-7.29, 8.263, 19.753], [-14.33, 8.326, 19.76], [-1.836, 1.224, 19.402], [-8.911, 1.28, 19.371], [-6.174, 1.576, 19.438], [-13.204, 1.642, 19.396], [-5.48, 0.184, 18.924], [-12.515, 0.234, 18.91], [-12.487, 10.529, 21.761], [-10.791, 8.152, 21.913], [-9.128, 5.858, 21.866], [-10.331, 12.42, 21.781], [-16.394, 11.12, 21.897], [-14.705, 8.7, 21.974], [-12.936, 6.332, 21.879], [-14.182, 12.851, 21.915], [-20.419, 11.739, 21.901], [-18.661, 9.364, 21.813], [-16.957, 6.942, 21.803], [-18.173, 13.443, 21.834], [-8.598, 10.007, 21.946], [-20.9, 7.547, 21.888], [-22.094, 14.051, 21.802], [-12.219, 12.562, 23.924], [-10.562, 10.253, 23.905], [-8.796, 7.909, 23.938], [-7.077, 5.56, 23.903], [-16.202, 13.138, 23.934], [-14.434, 10.786, 23.915], [-12.741, 8.463, 23.942], [-11.021, 6.115, 23.973], [-20.148, 13.757, 23.933], [-18.41, 11.384, 23.91], [-16.697, 9.044, 23.904], [-14.966, 6.679, 23.921], [-22.415, 12.021, 23.916], [-20.634, 9.649, 23.908], [-18.919, 7.319, 23.882], [-12.498, 10.522, 26.027], [-10.773, 8.174, 26.027], [-9.048, 5.825, 26.027], [-10.276, 12.283, 26.027], [-16.445, 11.109, 26.027], [-14.72, 8.761, 26.027], [-12.995, 6.412, 26.027], [-14.223, 12.87, 26.027], [-20.392, 11.696, 26.027], [-18.667, 9.348, 26.027], [-16.942, 7.0, 26.027], [-18.17, 13.457, 26.027], [-8.551, 9.935, 26.027], [-20.889, 7.586, 26.027], [-22.117, 14.044, 26.027], [-12.249, 12.577, 28.064], [-10.525, 10.228, 28.064], [-8.8, 7.88, 28.064], [-7.075, 5.532, 28.064], [-16.196, 13.164, 28.064], [-14.471, 10.815, 28.064], [-12.747, 8.467, 28.064], [-11.022, 6.119, 28.064], [-20.143, 13.751, 28.064], [-18.418, 11.402, 28.064], [-16.693, 9.054, 28.064], [-14.969, 6.706, 28.064], [-22.365, 11.99, 28.064], [-20.64, 9.641, 28.064], [-18.915, 7.293, 28.064]]}, "structure_relaxed_by_DFT": {"cell_angstrom": [[-2.953, 8.806, 0.0], [-14.063, 0.0, 0.0], [0.0, 0.0, 33.564]], "elements": ["La", "La", "O", "O", "O", "O", "La", "La", "O", "O", "O", "O", "La", "La", "O", "O", "O", "O", "La", "La", "Si", "Si", "O", "O", "O", "O", "O", "O", "O", "O", "Si", "Si", "La", "La", "O", "O", "O", "O", "La", "La", "O", "O", "O", "O", "La", "La", "O", "O", "O", "O", "La", "La", "Si", "Si", "O", "O", "O", "O", "O", "O", "O", "O", "Si", "Si", "La", "La", "O", "O", "O", "O", "La", "La", "O", "O", "O", "O", "La", "La", "O", "O", "O", "O", "La", "La", "Si", "Si", "O", "O", "O", "O", "O", "O", "O", "O", "Si", "Si", "La", "La", "O", "O", "O", "O", "La", "La", "O", "O", "O", "O", "La", "La", "O", "O", "O", "O", "La", "La", "Si", "Si", "O", "O", "O", "O", "O", "O", "O", "O", "Si", "Si", "Ag", "Ag", "Ag", "Ag", "Ag", "Ag", "Ag", "Ag", "Ag", "Ag", "Ag", "Ag", "Ag", "Ag", "Ag", "Ag", "Ag", "Ag", "Ag", "Ag", "Ag", "Ag", "Ag", "Ag", "Ag", "Ag", "Ag", "Ag", "Ag", "Ag", "Ag", "Ag", "Ag", "Ag", "Ag", "Ag", "Ag", "Ag", "Ag", "Ag", "Ag", "Ag", "Ag", "Ag", "Ag", "Ag", "Ag", "Ag", "Ag", "Ag", "Ag", "Ag", "Ag", "Ag", "Ag", "Ag", "Ag", "Ag", "Ag", "Ag"], "positions_angstrom": [[-6.801, 4.058, 5.5], [-13.832, 4.058, 5.5], [-4.48, 3.244, 5.532], [-11.511, 3.244, 5.532], [-15.733, 5.214, 5.526], [-8.702, 5.214, 5.526], [-4.678, 1.111, 5.811], [-11.709, 1.111, 5.811], [-5.837, 8.275, 6.487], [-12.868, 8.275, 6.487], [-6.888, 1.628, 5.527], [-13.919, 1.628, 5.527], [-1.074, 1.136, 7.429], [-8.105, 1.136, 7.429], [-5.528, 5.578, 7.096], [-12.559, 5.578, 7.096], [-7.852, 3.433, 7.473], [-14.883, 3.433, 7.473], [-3.097, 4.529, 7.015], [-10.128, 4.529, 7.015], [-5.576, 7.134, 7.601], [-12.607, 7.134, 7.601], [-3.28, 1.999, 7.805], [-10.312, 1.999, 7.805], [-5.646, 1.006, 8.055], [-12.678, 1.006, 8.055], [-4.171, 7.541, 8.376], [-11.202, 7.541, 8.376], [-6.714, 7.122, 8.813], [-13.745, 7.122, 8.813], [-4.465, 1.809, 8.922], [-11.496, 1.809, 8.922], [-6.926, 4.657, 9.191], [-13.957, 4.657, 9.191], [-2.157, 5.478, 9.228], [-9.189, 5.478, 9.228], [-4.848, 3.332, 9.354], [-11.879, 3.332, 9.354], [-8.979, 7.829, 9.542], [-16.01, 7.829, 9.542], [-0.716, 0.836, 10.131], [-7.747, 0.836, 10.131], [-4.158, 0.88, 10.206], [-11.19, 0.88, 10.206], [-5.475, 7.848, 10.911], [-12.507, 7.848, 10.911], [-8.116, 3.371, 11.02], [-15.148, 3.371, 11.02], [-5.642, 5.478, 11.103], [-12.673, 5.478, 11.103], [-3.41, 4.504, 10.999], [-10.441, 4.504, 10.999], [-0.902, 1.794, 11.424], [-7.934, 1.794, 11.424], [-3.276, 7.014, 11.508], [-10.307, 7.014, 11.508], [-7.834, 7.628, 11.762], [-14.865, 7.628, 11.762], [-2.159, 1.211, 12.289], [-9.19, 1.211, 12.289], [-6.705, 1.808, 12.521], [-13.736, 1.808, 12.521], [-9.089, 7.032, 12.609], [-16.12, 7.032, 12.609], [-6.559, 4.344, 12.979], [-13.591, 4.346, 12.982], [-4.294, 3.406, 12.96], [-11.327, 3.411, 12.96], [-1.866, 5.48, 13.064], [-8.896, 5.48, 13.061], [-4.481, 1.011, 13.066], [-11.514, 1.013, 13.062], [-5.939, 7.894, 13.878], [-12.984, 7.907, 13.902], [-9.375, 7.982, 13.872], [-16.403, 7.987, 13.87], [-0.957, 1.152, 14.7], [-7.986, 1.154, 14.702], [-5.188, 5.467, 14.809], [-12.217, 5.48, 14.812], [-7.793, 3.533, 14.797], [-14.822, 3.537, 14.803], [-3.058, 4.19, 14.859], [-10.089, 4.195, 14.853], [-5.546, 7.025, 15.173], [-12.58, 7.034, 15.19], [-3.183, 1.731, 15.359], [-10.208, 1.745, 15.355], [-5.633, 1.234, 15.256], [-12.665, 1.25, 15.247], [-4.357, 7.799, 16.011], [-11.393, 7.813, 16.028], [-6.734, 6.861, 16.306], [-13.762, 6.859, 16.329], [-4.51, 1.704, 16.314], [-11.539, 1.717, 16.302], [-6.766, 4.415, 16.939], [-13.805, 4.419, 16.941], [-2.151, 5.248, 16.822], [-9.171, 5.229, 16.832], [-4.564, 3.196, 16.934], [-11.603, 3.208, 16.922], [-8.974, 7.49, 16.222], [-15.998, 7.502, 16.219], [-14.59, 1.888, 17.129], [-7.511, 1.916, 17.14], [-4.575, 0.554, 17.498], [-11.605, 0.569, 17.485], [-5.246, 7.896, 18.437], [-12.284, 7.895, 18.472], [-7.813, 3.682, 19.01], [-14.916, 3.678, 18.966], [-5.057, 5.604, 18.381], [-12.075, 5.602, 18.384], [-3.265, 4.388, 18.745], [-10.287, 4.366, 18.738], [-14.716, 2.071, 18.736], [-7.661, 2.075, 18.747], [-2.616, 8.024, 18.409], [-9.652, 7.992, 18.414], [-7.294, 8.238, 19.712], [-14.339, 8.294, 19.721], [-1.842, 1.214, 19.397], [-8.925, 1.28, 19.347], [-6.186, 1.557, 19.416], [-13.213, 1.619, 19.386], [-5.496, 0.164, 18.903], [-12.533, 0.212, 18.89], [-12.466, 10.54, 21.733], [-10.776, 8.146, 21.859], [-9.121, 5.861, 21.843], [-10.305, 12.428, 21.765], [-16.381, 11.139, 21.871], [-14.676, 8.71, 21.938], [-12.915, 6.333, 21.846], [-14.176, 12.863, 21.892], [-20.41, 11.759, 21.892], [-18.658, 9.38, 21.768], [-16.962, 6.981, 21.79], [-18.172, 13.465, 21.808], [-8.586, 10.026, 21.916], [-20.891, 7.554, 21.85], [-22.075, 14.064, 21.781], [-12.213, 12.564, 23.868], [-10.552, 10.251, 23.852], [-8.79, 7.915, 23.877], [-7.073, 5.568, 23.85], [-16.204, 13.15, 23.879], [-14.428, 10.795, 23.864], [-12.722, 8.468, 23.886], [-11.014, 6.124, 23.923], [-20.136, 13.772, 23.888], [-18.404, 11.388, 23.858], [-16.695, 9.048, 23.845], [-14.953, 6.691, 23.865], [-22.406, 12.034, 23.869], [-20.629, 9.66, 23.861], [-18.92, 7.33, 23.838], [-12.494, 10.528, 25.931], [-10.769, 8.18, 25.931], [-9.044, 5.832, 25.931], [-10.272, 12.289, 25.931], [-16.441, 11.115, 25.931], [-14.716, 8.767, 25.931], [-12.991, 6.419, 25.931], [-14.219, 12.876, 25.931], [-20.388, 11.702, 25.931], [-18.663, 9.354, 25.931], [-16.938, 7.006, 25.931], [-18.166, 13.463, 25.931], [-8.547, 9.941, 25.931], [-20.885, 7.593, 25.931], [-22.112, 14.05, 25.931], [-12.245, 12.583, 27.969], [-10.52, 10.235, 27.969], [-8.796, 7.886, 27.969], [-7.071, 5.538, 27.969], [-16.192, 13.17, 27.969], [-14.467, 10.822, 27.969], [-12.742, 8.473, 27.969], [-11.018, 6.125, 27.969], [-20.139, 13.757, 27.969], [-18.414, 11.409, 27.969], [-16.689, 9.06, 27.969], [-14.964, 6.712, 27.969], [-22.361, 11.996, 27.969], [-20.636, 9.648, 27.969], [-18.911, 7.299, 27.969]]}, "run_times": ["search of a film's placings with PET-MAD (188 atoms): 158 s on 16 vCPUs (AMD EPYC).", "r²SCAN+rVV10 relaxation of a slab, 5 runs (60 to 188 atoms): 73 to 813 s each on 16 vCPUs (AMD EPYC).", "r²SCAN+rVV10 levels of a slab (188 atoms): 175 s on 16 vCPUs (AMD EPYC)."]}